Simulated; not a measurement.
{"formula": "C2H7CuNO6P2", "space_group": "P2_1/c", "property": "relaxed structure and formation energy", "method": {"name": "r²SCAN+rVV10", "program": "dft", "known_error": "On molecular and organic crystals with hydrogen in our tests, none with a Hubbard U, it put 14 formation energies 0.1 eV per atom below their measured enthalpies, and made volumes 5% too small, on average. Its competing phases and elements may have used any of our builds. Put on one zero, their energies agreed within 0.13 meV per atom in nine of ten, but about one magnetic run in fifty ended in another state."}, "notes": ["The hull is built from a list of measured and predicted phases of these elements, in the same method. Most of those were relaxed by a learned potential and then loosely by DFT, which in a few left the potential's cell as it was.", "In our tests the cohesive energies of 22 transition metals missed by 0.4 eV per atom on average, and a compound carries its elements' errors in proportion.", "The formation energy leaves out zero-point energy, which matters with so much hydrogen, and in our tests those of compounds rich in N–H bonds lay 0.06 to 0.19 eV per atom below their measured enthalpies.", "An organic compound can lie far above the hull and still keep, since its bonds change only over high barriers.", "The groups are judged by their atoms' distances, and leave out bonds to metals.", "A label such as H1 counts that element's sites, in the structure's order.", "The formation energy is relative to N₂ molecules, H₂ molecules, fcc Cu, graphite, black P (measured enthalpies usually start from red P or else from white P, which lies higher) and O₂ molecules.", "Our list of phases has no other structure of this formula, so none was compared.", "r²SCAN binds monovalent Cu in oxides too weakly against divalent Cu and the metal, by about 0.1 eV for each Cu atom in our test against measurement. So it makes Cu₂O unstable against CuO and Cu, though the real one is stable.", "Without a U, the gap in r²SCAN+rVV10 of a compound with moments on an open d shell can be several times too narrow.", "r²SCAN+rVV10 can choose the wrong magnetic order, or give one to a crystal that really has none."], "caution": "Some of these results are doubtful; see the notes after them.", "values": {"formation_energy_eV_per_atom": -1.037, "energy_above_hull_meV_per_atom": 134, "cohesive_energy_eV_per_atom": 4.45, "band_gap_eV": 1.82, "gap_is_direct": true, "least_direct_gap_eV": 1.82, "density_g_per_cm3": 2.53, "volume_Å3_per_atom": 9.21, "magnetic_order": "antiferromagnetic", "kind_of_order_is_decided_in_this_method": false, "net_moment_μB_per_formula_unit": 0.0, "covalent_groups_of_non_metals_per_formula_unit": {"C2H7NO6P2": 1}, "dimensions_of_bonding": 1, "is_polar": false, "nearest_neighbours_Å": {"H–O": 1.02, "N–H": 1.03, "H–C": 1.09, "P–O": 1.5, "Cu–O": 1.93}, "neighbours": {"N": "1 H at 1.03 Å, 2 C at 1.48 Å (C–N–C 113°) and 1 Cu at 1.99 Å", "H1": "1 O at 1.04 Å, facing 1 O at 1.42 Å (O–H···O 173°)", "H2, H3, H4 and H6": "1 C at 1.09 Å", "H5": "1 N at 1.03 Å, facing 1 O at 2.06 Å (N–H···O 131°)", "H7": "1 O at 1.02 Å, facing 1 O at 1.55 Å (O–H···O 174°)", "Cu": "4 O (3 at 1.93 to 1.99 and 1 at 2.28 Å) and 1 N at 1.99 Å [CuO₄N square pyramid; 1 more O at 2.83 Å]", "C1 and C2": "2 H at 1.09 Å (109° apart), 1 N at 1.48 Å and 1 P at 1.81 to 1.83 Å (N–C–P 110°)", "P1 and P2": "3 O at 1.50 to 1.58 Å and 1 C at 1.81 to 1.83 Å", "O1 and O5": "1 H at 1.02 to 1.04 Å and 1 P at 1.55 to 1.58 Å", "O2": "1 H at 1.42 Å (bonded to another atom) and 1 P at 1.50 Å", "O3": "1 P at 1.54 Å and 2 Cu at 1.95 and 1.99 Å", "O4": "1 P at 1.53 Å and 1 Cu at 1.93 Å (P–O–Cu 116°)", "O6": "1 P at 1.51 Å and 1 Cu at 2.28 Å (P–O–Cu 123°)"}, "shortest_distances_of_other_pairs_Å": {"Cu–Cu": 3.04}, "lowest_mixture_of_other_formulas": [{"formula": "(NH4)4P4O12", "space_group": "Cmce", "share_of_atoms": 0.474, "formation_energy_eV_per_atom": -1.334, "structure_is_from": "the Materials Project"}, {"formula": "CH5PO3", "space_group": "P2_1/c", "share_of_atoms": 0.263, "formation_energy_eV_per_atom": -1.091, "structure_is_from": "the Materials Project"}, {"formula": "HPO3", "space_group": "Pbcm", "share_of_atoms": 0.132, "formation_energy_eV_per_atom": -1.918, "structure_is_from": "our own calculations"}, {"formula": "C", "share_of_atoms": 0.079}, {"formula": "Cu", "share_of_atoms": 0.053}], "energy_above_that_mixture_meV_per_atom": 134}, "measured": ["Measured at an unlisted temperature: a = 8.819 Å, b = 7.403 Å, c = 13.233 Å and β = 123.30° (Journal of Solid State Chemistry 179, 175, 2006; COD 1529031). The relaxed volume is 3.1% smaller. In the measured cell, the relaxed fractional coordinates put every atom but H within 0.09 Å of its measured place, and every H within 0.35 Å. A measured place of H is often rough, above all where it was found with X-rays, which hardly see H and put it too near the atom that it is bonded to.", "Measured: volume 9.50 Å³/atom (diffraction)."], "structure": {"cell": {"a": 8.714, "b": 7.346, "c": 13.177, "beta": 123.93}, "sites": [["N", "4e", 0.2405, 0.1785, 0.4757], ["H", "4e", -0.0013, 0.7836, 0.3289], ["H", "4e", 0.0471, 0.7539, 0.6267], ["H", "4e", 0.0977, 0.1316, 0.0119], ["H", "4e", 0.1715, 0.5498, 0.043], ["H", "4e", 0.2077, 0.0942, 0.4043], ["H", "4e", 0.2493, 0.1466, 0.6374], ["H", "4e", 0.4585, 0.6095, 0.6715], ["Cu", "4e", 0.4745, 0.1956, 0.0252], ["C", "4e", 0.0879, 0.189, 0.9323], ["C", "4e", 0.2698, 0.0633, 0.5774], ["P", "4e", 0.116, 0.4982, 0.3546], ["P", "4e", 0.4914, 0.0198, 0.3325], ["O", "4e", 0.0221, 0.6602, 0.3748], ["O", "4e", 0.035, 0.0383, 0.7215], ["O", "4e", 0.328, 0.5222, 0.4309], ["O", "4e", 0.3829, 0.6133, 0.8586], ["O", "4e", 0.4287, 0.0107, 0.1949], ["O", "4e", 0.4759, 0.2157, 0.3598]], "relaxed_in": "r²SCAN+rVV10", "before_relaxation": {"source": "a measured one from the Crystallography Open Database", "space_group": "P2_1/c", "cell": {"a": 8.819, "b": 7.403, "c": 13.233, "beta": 123.3}, "sites": [["N", "4e", 0.2411, 0.1818, 0.4753], ["H", "4e", 0.023, 0.746, 0.3307], ["H", "4e", 0.0239, 0.7412, 0.6192], ["H", "4e", 0.0947, 0.1375, 0.004], ["H", "4e", 0.1843, 0.5352, 0.043], ["H", "4e", 0.2094, 0.1084, 0.4114], ["H", "4e", 0.2426, 0.1354, 0.6272], ["H", "4e", 0.4659, 0.5885, 0.686], ["Cu", "4e", 0.4742, 0.1949, 0.0232], ["C", "4e", 0.0925, 0.1837, 0.9346], ["C", "4e", 0.2676, 0.0662, 0.5757], ["P", "4e", 0.1217, 0.5007, 0.3569], ["P", "4e", 0.4979, 0.0163, 0.3358], ["O", "4e", 0.0321, 0.6632, 0.3749], ["O", "4e", 0.0404, 0.0407, 0.725], ["O", "4e", 0.3289, 0.5209, 0.4289], ["O", "4e", 0.3901, 0.6149, 0.861], ["O", "4e", 0.4369, 0.0091, 0.1998], ["O", "4e", 0.4842, 0.2108, 0.3639]]}}, "notes_on_the_results": {"notes": ["DFT reaches this structure both by itself and after a learned potential has taken the relaxation's first steps. No distortion of lower symmetry was looked for, except any that an order of spins or orbitals brings, so the crystal may be unstable against one.", "The lowest orders that were compared lie within 1 meV per magnetic atom of each other, so in this method the crystal would order only below about 10 K, if at all, unless other pairs of spins couple more strongly.", "Through its 1 N and 4 O, Cu shares an edge with 1 Cu, and corners with 4 P. Through its 3 O, each P shares corners with 2 Cu. That count leaves out C.", "The strongest bonds, judged by their lengths, form chains, and the shortest contact between those is H–O at 1.42 Å. Between atoms other than H it is O–O at 2.46 Å.", "The relaxed crystal is itself among the listed phases, one from the Materials Project, and the Materials Project or the COD lists a sample in its space group.", "The magnetic order is undecided, since the lowest states are too close to rank with confidence.", "The gap depends on the order: in r²SCAN+rVV10 and on the same k-points, another state, with a net moment of 0.5 μB per formula unit, has a gap that is 0.08 eV narrower.", "The band gap is direct, at the zone-boundary point k = (0.5, 0, −0.5). The valence bands are as high at the zone-boundary point k = (0, 0, 0.5), to within 0.01 eV. Here k is in the reciprocal axes of the conventional cell."]}, "run_times": {"relaxation_and_ground_state": ["The learned potential PET-MAD, first guess at the structure, which DFT may not use (76 atoms): 38 s on 4 vCPUs (AMD EPYC).", "r²SCAN+rVV10 single point, 17 runs: from 8 s (76 atoms, 18 k-points, spin-polarised, light settings) to 34 s (152 atoms, 8 k-points, spin-polarised, light settings) on 16 vCPUs (AMD EPYC), summing to 5.5 min.", "r²SCAN+rVV10 relaxation, 6 runs (76 atoms, spin-polarised): from 40 s (12 k-points, 9 steps) to 2.7 min (60 k-points, 6 steps) on 16 vCPUs (AMD EPYC), summing to 8.6 min.", "r²SCAN+rVV10 single point with band energies, 3 runs (76 atoms, 60 k-points, spin-polarised): from 89 s (bands at 15 k-points) to 1.8 min (bands at 36 k-points) on 16 vCPUs (AMD EPYC), summing to 5.1 min.", "Together these used 5.2 vCPU-hours."]}}